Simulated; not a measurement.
{"series": "Co adatoms on Ru(0001), with a pseudomorphic cap beneath them", "what_changes": "the cap", "about": "These values are gathered from the members' own records, and the series may have further members that aren't given here. A pair of members is compared in the methods that have both. The methods disagree on it if two put it in opposite orders, each by more than any stated margin, and it's otherwise too close to tell if one is within that margin. Signs are counted likewise. A percentage is null where the mean size is within the margin. Agreement between methods doesn't show that they're right.", "quantities": [{"quantity": "barrier for hopping, in the easiest direction, in eV", "methods_and_checks": [{"for": ["none"], "about": "Plane-wave PAW in the DFT code. Sites and paths were searched on a learned potential that was corrected to each member's first method, and were converged in every semilocal one, while any hybrid's values are single points. A barrier for hopping is the highest saddle on the lowest route that was found from the adatom's lowest site to a copy of it, less that site's energy. On flat faces, mostly of metals, r²SCAN+rVV10's barriers have a median error of 26% against 87 measurements, which misses our mark of 20%."}, {"for": ["1 Al layer", "2 Al layers", "1 Co layer", "1 Ni layer", "2 Ni layers", "1 Cu layer", "2 Cu layers", "1 Mo layer", "2 Mo layers", "1 Rh layer", "2 Rh layers", "1 Pd layer", "2 Pd layers", "1 Ag layer", "1 W layer", "1 Re layer", "2 Re layers", "1 Ir layer", "2 Ir layers", "1 Pt layer", "2 Pt layers", "1 Au layer", "2 Au layers"], "about": "Plane-wave PAW in the DFT code. Sites and paths were searched on a learned potential that was corrected to each member's first method, and were converged in every semilocal one, while any hybrid's values are single points. A barrier for hopping is the highest saddle on the lowest route that was found from the adatom's lowest site to a copy of it, less that site's energy. On flat faces, mostly of metals, r²SCAN+rVV10's barriers have a median error of 26% against 87 measurements, which misses our mark of 20%. No strained, capped, alloyed or partly covered metal was among them."}], "members": [{"member": "none", "r²SCAN+rVV10": 0.19, "PBEsol": 0.319, "RPBE": 0.25}, {"member": "1 Al layer", "note": "Its own record lists a doubt.", "r²SCAN+rVV10": 0.254, "PBEsol": 0.209, "RPBE": 0.197}, {"member": "2 Al layers", "note": "Its own record lists a doubt.", "r²SCAN+rVV10": 0.171}, {"member": "1 Co layer", "note": "Its own record lists a doubt.", "PBEsol": 0.178, "r²SCAN+rVV10": 0.318, "RPBE": 0.12}, {"member": "1 Ni layer", "note": "Its own record lists a doubt.", "PBEsol": 0.374, "r²SCAN+rVV10": 0.207, "RPBE": 0.151}, {"member": "2 Ni layers", "note": "Its own record lists a doubt, and the adatom is only metastable on the surface.", "PBEsol": 0.21, "r²SCAN+rVV10": 0.289, "RPBE": 0.253}, {"member": "1 Cu layer", "note": "Its own record lists a doubt, and the adatom is only metastable on the surface.", "r²SCAN+rVV10": 0.073, "PBEsol": 0.282, "RPBE": 0.077}, {"member": "2 Cu layers", "r²SCAN+rVV10": 0.077, "PBEsol": 0.134}, {"member": "1 Mo layer", "note": "Its own record lists a doubt.", "r²SCAN+rVV10": 0.136, "PBEsol": 0.314, "RPBE": 0.227}, {"member": "2 Mo layers", "note": "Its own record lists a doubt.", "r²SCAN+rVV10": 0.221, "PBEsol": 0.26, "RPBE": 0.222}, {"member": "1 Rh layer", "r²SCAN+rVV10": 0.121, "PBEsol": 0.232}, {"member": "2 Rh layers", "note": "Its own record lists a doubt.", "PBEsol": 0.293, "r²SCAN+rVV10": 0.174, "RPBE": 0.224}, {"member": "1 Pd layer", "r²SCAN+rVV10": 0.065, "PBEsol": 0.093, "RPBE": 0.069}, {"member": "2 Pd layers", "r²SCAN+rVV10": 0.118, "PBEsol": 0.122, "RPBE": 0.104}, {"member": "1 Ag layer", "r²SCAN+rVV10": 0.046, "PBEsol": 0.069, "RPBE": 0.03}, {"member": "1 W layer", "note": "Its own record lists a doubt.", "r²SCAN+rVV10": 0.114, "PBEsol": 0.267, "RPBE": 0.195}, {"member": "1 Re layer", "r²SCAN+rVV10": 0.208, "PBEsol": 0.34, "RPBE": 0.277}, {"member": "2 Re layers", "r²SCAN+rVV10": 0.161, "PBEsol": 0.355, "RPBE": 0.266}, {"member": "1 Ir layer", "r²SCAN+rVV10": 0.18, "PBEsol": 0.3, "RPBE": 0.225}, {"member": "2 Ir layers", "note": "Its own record lists a doubt.", "r²SCAN+rVV10": 0.19, "PBEsol": 0.312, "RPBE": 0.241}, {"member": "1 Pt layer", "r²SCAN+rVV10": 0.089, "PBEsol": 0.106, "RPBE": 0.09}, {"member": "2 Pt layers", "note": "Its own record lists a doubt, and the adatom is only metastable on the surface.", "r²SCAN+rVV10": 0.16, "PBEsol": 0.221, "RPBE": 0.17}, {"member": "1 Au layer", "note": "Its own record lists a doubt.", "r²SCAN+rVV10": 0.081, "PBEsol": 0.097, "RPBE": 0.111}, {"member": "2 Au layers", "note": "Its own record lists a doubt, and the adatom is only metastable on the surface. A rearranged structure has an adsorption energy of -3.39 eV in r²SCAN+rVV10. In RPBE its slab has a lower, reconstructed top layer, from which any adsorption energy counts.", "r²SCAN+rVV10": 0.051, "PBEsol": 0.141}]}, {"quantity": "adsorption energy, in eV", "methods_and_checks": ["Plane-wave PAW in the DFT code. Sites and paths were searched on a learned potential that was corrected to each member's first method, and were converged in every semilocal one, while any hybrid's values are single points. An adsorption energy is from the clean slab and the free atom, and is negative where the atom binds. Against 26 measured adsorption energies of metal atoms, nearly all on metals, r²SCAN+rVV10's median error is 26% (0.53 eV; always guessing the measured median gives 15%), and it binds too strongly in 21. That misses our mark of 10%."], "members": [{"member": "none", "r²SCAN+rVV10": -4.026, "PBEsol": -4.791, "RPBE": -3.54}, {"member": "1 Al layer", "note": "Its own record lists a doubt.", "r²SCAN+rVV10": -3.354, "PBEsol": -4.369, "RPBE": -3.254}, {"member": "2 Al layers", "note": "Its own record lists a doubt.", "r²SCAN+rVV10": -2.886}, {"member": "1 Co layer", "note": "Its own record lists a doubt.", "PBEsol": -4.901, "r²SCAN+rVV10": -4.21, "RPBE": -3.569}, {"member": "1 Ni layer", "note": "Its own record lists a doubt.", "PBEsol": -4.54, "r²SCAN+rVV10": -3.756, "RPBE": -3.134}, {"member": "2 Ni layers", "note": "Its own record lists a doubt, and the adatom is only metastable on the surface.", "PBEsol": -5.274, "r²SCAN+rVV10": -4.138, "RPBE": -3.697}, {"member": "1 Cu layer", "note": "Its own record lists a doubt, and the adatom is only metastable on the surface.", "r²SCAN+rVV10": -3.255, "PBEsol": -3.697, "RPBE": -2.484}, {"member": "2 Cu layers", "r²SCAN+rVV10": -3.14, "PBEsol": -3.428, "RPBE": -2.342}, {"member": "1 Mo layer", "note": "Its own record lists a doubt.", "r²SCAN+rVV10": -4.38, "PBEsol": -5.274, "RPBE": -4.006}, {"member": "2 Mo layers", "note": "Its own record lists a doubt.", "r²SCAN+rVV10": -4.175, "PBEsol": -5.028, "RPBE": -3.806}, {"member": "1 Rh layer", "r²SCAN+rVV10": -3.735, "PBEsol": -4.326, "RPBE": -3.103}, {"member": "2 Rh layers", "note": "Its own record lists a doubt.", "PBEsol": -4.666, "r²SCAN+rVV10": -3.994, "RPBE": -3.41}, {"member": "1 Pd layer", "r²SCAN+rVV10": -3.269, "PBEsol": -3.556, "RPBE": -2.507}, {"member": "2 Pd layers", "r²SCAN+rVV10": -3.64, "PBEsol": -3.883, "RPBE": -2.848}, {"member": "1 Ag layer", "r²SCAN+rVV10": -2.703, "PBEsol": -2.85, "RPBE": -1.949}, {"member": "2 Ag layers", "note": "Its own record lists a doubt, and the adatom is only metastable on the surface. A rearranged structure has an adsorption energy of -3.33 eV in r²SCAN+rVV10. In RPBE its slab has a lower, reconstructed top layer, from which any adsorption energy counts.", "r²SCAN+rVV10": -2.717, "PBEsol": -2.77}, {"member": "1 W layer", "note": "Its own record lists a doubt.", "r²SCAN+rVV10": -4.692, "PBEsol": -5.549, "RPBE": -4.289}, {"member": "2 W layers", "note": "Its own record lists a doubt.", "r²SCAN+rVV10": -4.467, "PBEsol": -5.339, "RPBE": -4.121}, {"member": "1 Re layer", "r²SCAN+rVV10": -4.349, "PBEsol": -5.184, "RPBE": -3.958}, {"member": "2 Re layers", "r²SCAN+rVV10": -4.068, "PBEsol": -4.908, "RPBE": -3.663}, {"member": "1 Ir layer", "r²SCAN+rVV10": -3.995, "PBEsol": -4.593, "RPBE": -3.392}, {"member": "2 Ir layers", "note": "Its own record lists a doubt.", "r²SCAN+rVV10": -4.273, "PBEsol": -4.855, "RPBE": -3.668}, {"member": "1 Pt layer", "r²SCAN+rVV10": -3.59, "PBEsol": -3.806, "RPBE": -2.806}, {"member": "2 Pt layers", "note": "Its own record lists a doubt, and the adatom is only metastable on the surface.", "r²SCAN+rVV10": -4.069, "PBEsol": -4.365, "RPBE": -3.303}, {"member": "1 Au layer", "note": "Its own record lists a doubt.", "r²SCAN+rVV10": -2.815, "PBEsol": -2.947, "RPBE": -2.099}, {"member": "2 Au layers", "note": "Its own record lists a doubt, and the adatom is only metastable on the surface. A rearranged structure has an adsorption energy of -3.39 eV in r²SCAN+rVV10. In RPBE its slab has a lower, reconstructed top layer, from which any adsorption energy counts.", "r²SCAN+rVV10": -2.902, "PBEsol": -3.03, "RPBE": -2.76}], "agreement": {"margin": 0.02, "all methods": {"on_each_member's_sign": {"agree": 25, "disagree": 0}, "on_each_pair's_order": {"agree": 274, "disagree": 21, "too_close_to_tell": 5}}, "PBEsol against r²SCAN+rVV10": {"on_each_member's_sign": {"agree": 25, "disagree": 0}, "on_each_pair's_order": {"agree": 278, "disagree": 15, "too_close_to_tell": 7}, "mean_difference": -0.569, "mean_absolute_difference_as_percent_of_the_mean_size": 15.2, "mean_absolute_difference_in_changes_between_members_as_percent_of_their_mean_size": 55.1}, "RPBE against r²SCAN+rVV10": {"on_each_member's_sign": {"agree": 24, "disagree": 0}, "on_each_pair's_order": {"agree": 257, "disagree": 15, "too_close_to_tell": 4}, "mean_difference": 0.554, "mean_absolute_difference_as_percent_of_the_mean_size": 14.6, "mean_absolute_difference_in_changes_between_members_as_percent_of_their_mean_size": 36.6}}}, {"quantity": "barrier for exchange with a surface atom, in eV"}]}